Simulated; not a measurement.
{"formula": "Sr4CaO5", "space_group": "I4/m", "property": "point defect", "of": {"defect": "Ca on Sr's site"}, "method": {"name": "r²SCAN supercell at one k-point, searched from several starting structures in PBEsol, corrected for its size, and set against HSE06's band edges", "program": "VASP 6.6.1, with our DFT code for the band edges and the permittivity, and pydefect 0.10.1 for the correction", "known_error": "This sort of defect wasn't checked systematically, but donors' levels deeper than 0.1 eV were 0.4 eV from measured ones on average, and anion vacancies' 0.6 eV; formation energies were 0.5 eV off for Schottky and Frenkel pairs, nearly all in halides, and a like calculation of neutral oxygen vacancies was 0.8 eV off."}, "notes": ["Charges from +2 to −2 were calculated, in a supercell of 50 atoms whose images lie 9.5 Å apart. There, at one mean-value k-point, away from Γ, VASP relaxed 17 defect structures with PBEsol, and then, with r²SCAN, the best at each charge that the defect held. A relaxation stops, often at its first step in the second functional, once it is predicted to gain under 4 meV more in the first or 8 meV in the second, and that gain is counted. One that runs out of steps may have up to 50 meV left. The size correction (after Kumagai and Oba) uses a static permittivity of 18 to 23 by axis.", "O₂ is taken as no richer than at 1000 K and 1 bar, and all else is at 0 K.", "An electron that might trap itself beside it wasn't sought. Only the nearest neighbours are listed, so longer bonds may be left out. HSE06 often makes so wide a gap too narrow, by a few tenths of an eV or, in the widest, by over 2 eV, so levels may lie further from one edge or both than is given, and one just inside the true gap may be missed. The edges' error also passes into the formation energies of charged states, and of those with a shallow or localised carrier.", "The remaining notes are on the crystal's structure and ground state.", "The gap in r²SCAN is typically 20 to 30% too narrow, by our tests."], "caution": "Some of these results are doubtful; see the notes after them.", "structure": {"cell": {"a": 8.044, "c": 5.101}, "sites": [["Sr", "8h", 0.2021, 0.3995, 0], ["Ca", "2a", 0, 0, 0], ["O", "2b", 0, 0, 0.5], ["O", "8h", 0.0952, 0.7102, 0]], "relaxed_in": "r²SCAN", "starting_structure": "a calculated one from the Alexandria database"}, "values": {"host_band_gap_eV": 4.89, "stable_charges": [0], "transition_levels": [], "formation_energy_with_fermi_level_at_valence_band_top_eV": {"0": 0.15}, "formation_energy_with_fermi_level_in_mid_gap_eV": 0.15, "growth_for_these_energies": {"favours_the_defect": "most", "chemical_potentials_from_elements_at_0_K_eV": {"Ca": -5.34, "Sr": -4.85}, "in_equilibrium_with": ["the phases into which the crystal would decompose, in its place", "solid CaO from the Materials Project", "solid SrO from the Materials Project"]}}, "ground_state": {"method": "r²SCAN", "program": "our DFT code", "energy_above_hull_meV_per_atom": 20, "magnetic_order": "none"}, "notes_on_the_results": {"notes": ["Aligned by the mean electrostatic potential, HSE06's valence-band top lies 0.74 eV below r²SCAN's, and its conduction-band bottom 0.32 eV above r²SCAN's, whose gap is 3.83 eV with the supercell's settings. Unless it is said below, a deep level stays put while those edges move, so its depth changes by that edge's shift.", "At a charge of 0, it has 6 O at 2.45 to 2.61 Å, where Sr had 6 O at 2.53 to 2.64 Å. At a charge of +1 the defect has the localised hole. 73% of its orbital is on one O. The O's 3 bonds to Ca, of 2.45 to 2.53 Å, lengthen by between 0.11 and 0.14 Å, and its 3 bonds to Sr, of 2.52 to 2.60 Å, lengthen by between 0.05 and 0.11 Å.", "At a charge of +2 it or the atoms near it can rearrange, but the best such structure that was found misses being stable by 0.53 eV where it comes nearest: it has 6 O at 2.26 to 2.74 Å, where Sr had 6 O at 2.53 to 2.64 Å, and lies 0.4 Å off the site, and 2 O atoms have moved 0.9 to 1.1 Å off their sites, and two O have formed a bond of 1.54 Å.", "These energies put the crystal 20 meV per atom above its competing phases of other formulas, which is within the functional's error, so it is taken as level with them, which narrows the chemical potentials' range or fixes them.", "The following capture's numbers are only for information, and aren't settled, since the energy of one of its two charges isn't. At a charge of +1 the defect can capture an electron from the conduction-band bottom, which frees 4.42 eV. The atoms then move, by 2.1 amu^½ Å in mass-weighted distance, and give 0.95 eV to phonons, so the emission peaks at 3.46 eV. Of that relaxation, 0.42 eV is the correction for the cell's size, mostly for the ions' polarisation beyond it. The motion and its forces are only those within the cell. By the forces that set off that motion, the phonons' mean energy is 43 meV, and so the Huang–Rhys factor is 22. That makes the band 0.48 eV wide at half its height in the cold, and 0.58 eV at 300 K. The two states' parabolas cross 3.1 eV up, which is the classical barrier to capture without light. Any error in HSE06's gap passes into these energies.", "A hole traps itself beside it by 0.47 eV, and in the perfect crystal by 0.42 eV, so the defect hardly binds it, and the energy and levels at a charge of +1 aren't counted.", "These numbers aren't settled, and are only for information. With the Fermi level at the valence-band top, the formation energy came out at 0.21 eV at a charge of +2 and −0.32 eV at +1. A localised carrier's energy is from an orbital of the distorted cell without it, and moves with its band edge from r²SCAN to HSE06. Counted from the valence-band top, the runs put the level (+1/0) at 0.47 eV."]}, "run_times": {"this_property": ["Our DFT code, r²SCAN single point (10 atoms, 48 k-points): 6 s on 4 vCPUs (AMD EPYC).", "Our DFT code, HSE06 single point with band energies (10 atoms, 45 k-points, bands at 2 k-points): 27 s on 16 vCPUs (AMD EPYC).", "Our DFT code, r²SCAN single point with band energies (10 atoms, 6×6×6 k-mesh, bands at 4 k-points): 10 s on 4 vCPUs (AMD EPYC).", "Our DFT code, r²SCAN DFPT Γ-point phonons, permittivity and Born charges with their ground state (10 atoms, 48 k-points, further k-points of its own for the field's response): 15 s on 16 vCPUs (AMD EPYC).", "pydefect, finite-size charge corrections, 19 runs: 2 to 6 s each on 4 vCPUs (AMD EPYC), summing to 58 s.", "Its runs, timed or not, include those on the perfect crystal, and any on an element, but not those behind its hull of competing phases."]}}